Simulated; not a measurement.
{"formula": "Li2GaAlO4", "space_group": "Pmn2_1", "property": "effective masses", "method": {"name": "r²SCAN without spin–orbit coupling or phonons, as the bare bands' conductivity masses, averaged over each edge's carriers at 300 K", "program": "The DFT code and BoltzTraP2 26.3.1", "known_error": "We have no test on bands as narrow as its holes', whose masses depend strongly on the functional, and whose real carriers often hop as small polarons, while in our tests the electrons' masses of 12 semiconductors were 8% off HSE06's."}, "notes": ["A carrier's mass is the harmonic mean over directions.", "The distance to the next band is the least at one k-point, among the states within 0.1 eV of the edge.", "Values are capped at 50 mₑ. A heavier mass is only rough, and the interpolation's noise can make it far too light.", "Coordinates of k are in the reciprocal axes of the conventional cell.", "The remaining notes are on the crystal's structure and ground state.", "The gap in r²SCAN is typically 20 to 30% too narrow, by our tests."], "values": {"electron_mass_mₑ": 0.44, "electron_masses_by_direction_mₑ": {"along a": 0.4, "along c": 0.45, "along b": 0.49}, "electron_density_of_states_mass_mₑ": 0.44, "effective_density_of_conduction_states_at_300_K_per_cm3": 7.3e+18, "conduction_bottom_at": "Γ", "distance_to_the_next_conduction_band_eV": 2.78, "hole_mass_mₑ": 3.1, "hole_masses_by_direction_mₑ": {"along a": 1.2, "along c": 7.0, "along b": "over 50"}, "hole_density_of_states_mass_mₑ": 7.1, "effective_density_of_valence_states_at_300_K_per_cm3": 4.7e+20, "valence_top_at": "zone-boundary point k = (0, 0.5, 0)", "distance_to_the_next_valence_band_eV": 0.03}, "structure": {"cell": {"a": 6.082, "b": 5.462, "c": 4.943}, "sites": [["Li", "4b", 0.2498, 0.1654, 0], ["Ga", "2a", 0, 0.3365, 0.4946], ["Al", "2a", 0, 0.6664, 0.9939], ["O", "2a", 0, 0.3629, 0.1205], ["O", "2a", 0, 0.6501, 0.6368], ["O", "4b", 0.2427, 0.8197, 0.0991]], "relaxed_in": "r²SCAN", "starting_structure": "a calculated one from the Alexandria database"}, "ground_state": {"method": "r²SCAN", "program": "dft", "energy_above_hull_meV_per_atom": 18, "magnetic_order": "none"}, "notes_on_the_results": {"notes": ["The valence band comes within 0.02 eV of its top at Γ too.", "Holes, whose edge lies at the zone-boundary point k = (0, 0.5, 0): 1.24 mₑ along a, 6.98 along c and 190 along b, with a harmonic mean of 3.14. Their band comes within 0.02 eV of that edge at Γ, where the gap counts as direct. Their density-of-states mass, with all bands and valleys, is 7.05 mₑ. At the edge's own wavevector, the next band lies 0.20 eV lower. Among the states within 0.1 eV of the edge, that vertical distance falls to about 0.03 eV."]}, "run_times": {"this_property": ["r²SCAN single point with band energies, 2 runs (16 atoms, 54 k-points): 22 s (bands at 41 k-points) and 26 s (bands at 63 k-points) on 4 vCPUs (Intel Xeon).", "r²SCAN single point with band energies, 4 runs (16 atoms, 54 k-points): from 13 s (bands at 249 k-points) to 23 s (bands at 320 k-points) on 16 vCPUs (Intel Xeon), summing to 69 s.", "BoltzTraP2, band interpolation and Boltzmann transport (16 atoms, 7 bands, 543 irreducible k-points): 28 s on 4 vCPUs (AMD EPYC).", "Together these used 23 vCPU-minutes."]}}